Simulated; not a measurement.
{"formula": "Mg2HgCdS4", "space_group": "I-42m", "property": "point defect", "of": {"defect": "Hg vacancy"}, "method": {"name": "DD-RSH-CAM supercell at one k-point, with the atoms held where r²SCAN left them after a search in PBEsol, and corrected for its size", "program": "VASP 6.6.1, with our DFT code for the band gap and the permittivities, and pydefect 0.10.1 for the correction"}, "notes": ["Charges from +4 to −2 were calculated, in a supercell of 48 atoms whose images lie 10.8 Å apart. There, at one mean-value k-point, away from Γ, VASP relaxed 38 defect structures with PBEsol, and then, with r²SCAN, the best at each charge that the defect held. A relaxation stops, often at its first step in the second functional, once it is predicted to gain under 4 meV more in the first or 8 meV in the second, and that gain is counted. One that runs out of steps may have up to 50 meV left. The size correction (after Kumagai and Oba) uses a static permittivity of 8.8 to 9.6 by axis.", "Only the nearest neighbours are listed, so longer bonds may be left out.", "The remaining notes are on the crystal's structure and ground state.", "The gap in r²SCAN is typically 20 to 30% too narrow, by our tests."], "caution": "Some of these results are doubtful; see the notes after them.", "values": {"host_band_gap_eV": 3.28, "stable_charges": null, "transition_levels": [{"charges": "+4/+2", "above_valence_band_eV": 0.66, "below_conduction_band_eV": 2.61}, {"charges": "+2/0", "above_valence_band_eV": 1.37, "below_conduction_band_eV": 1.9}, {"charges": "0/-2", "above_valence_band_eV": null, "below_conduction_band_eV": null}]}, "structure": {"cell": {"a": 5.799, "c": 11.475}, "sites": [["Mg", "4d", 0, 0.5, 0.25], ["Hg", "2a", 0, 0, 0], ["Cd", "2b", 0, 0, 0.5], ["S", "8i", 0.2479, 0.2479, 0.3673]], "relaxed_in": "r²SCAN", "starting_structure": "a calculated one from the Alexandria database"}, "ground_state": {"method": "r²SCAN", "program": "our DFT code", "energy_above_hull_meV_per_atom": 27, "magnetic_order": "none"}, "notes_on_the_results": {"notes": ["VASP then ran DD-RSH-CAM on eight of the defect's structures and on the perfect cell, with the atoms held. Those are the states that were stable in r²SCAN or might become so, and the hybrid hasn't tested any other charge. The valence-band top is the perfect cell's highest level, moved by r²SCAN's step from its k-point to the true top, and the gap of 3.3 eV is DD-RSH-CAM's by our DFT code. These values leave out spin–orbit coupling, which hardly changes the ground state's gap. DD-RSH-CAM's share of exact exchange falls from 100% at short range to 20% at long range, which is the inverse of the crystal's electronic permittivity, and is half way between at 0.4 Å.", "A hybrid can put a charge's structures and spins in another order than r²SCAN does, and tends to favour bonds between anions. So any other one that r²SCAN had relaxed was to be repeated too, if by r²SCAN's differences of energy it would come within 0.2 eV of being stable in DD-RSH-CAM, or within 0.8 eV where it has more such bonds than r²SCAN's choice. That added one run, at a charge of +2, but that changes none of the stable states.", "The level (+4/+2) lies 0.66 eV above the valence-band top and 2.61 eV below the conduction-band bottom. It takes more than one electron at once (negative U), and there the charge +3 lies 0.49 eV higher. (+2/0) lies 1.37 eV above the valence-band top and 1.90 eV below the conduction-band bottom.", "At a charge of −2, its 4 nearest S (at first 2.57 Å away) move about 0.1 Å inwards. At a charge of 0, one S atom nearby moves 1.0 Å towards the site, and then has 1 S at 2.12 Å and 2 Mg at 2.48 to 2.52 Å, while one other S atom moves 1.0 Å. At a charge of +2, one S atom nearby moves 2.5 Å, into the empty site, and then has 2 S at 2.10 Å. At a charge of +4, one S atom nearby moves 2.3 Å, into the empty site, and then has 2 S at 1.99 to 2.11 Å, while one other S atom moves 2.1 Å towards the site, and 4 atoms have between them formed 3 S–S bonds of 1.99 to 2.11 Å.", "With self-interaction taken out, the study in r²SCAN traps a hole 1.53 eV from the valence-band top, at a charge of −1. Methods can differ by half an eV or more on such a carrier, even on one structure.", "At a charge of 0 at least one starting structure didn't settle, or rearranged the whole cell, and is left out. At a charge of 0 or above, the vacancy's holes can bond the anions around it in many ways. So further starting structures brought those anions together, or moved one towards the empty site. The most promising new structures, if any, were also relaxed in r²SCAN, and count where it finds them clearly lower. A still lower one isn't ruled out.", "The study in r²SCAN has these doubts, which the hybrid hasn't tested. With the Fermi level at the valence-band top, Cd on Hg's site and a distant vacancy of Cd together cost 0.7 eV less, so there this vacancy may turn into such a pair.", "Separate calculations, on this crystal or similar ones, suggest that, at a charge of +4, +3, +2, 0 or −2, the vacancy may have a lower structure than this search found. So the values that this is estimated to change most aren't given, and others may be off by some tenths of an eV. The other values and notes are for the structures that were found, which may persist behind a barrier that wasn't calculated."], "on_the_method": {"known_error": "This sort of defect wasn't checked systematically, but donors' levels deeper than 0.1 eV were 0.4 eV from measured ones on average, and anion vacancies' 0.2 eV."}}, "run_times": {"this_property": ["Our DFT code, r²SCAN DFPT permittivity and Born charges with their ground state (8 atoms, 75 k-points, further k-points of its own for the field's response): 40 s on 4 vCPUs (AMD EPYC).", "Our DFT code, RPA@r²SCAN dielectric matrix at one q-point with its ground state (8 atoms, 4 k-points, 805 empty bands, 150 eV screening cutoff): 18 s on 16 vCPUs (AMD EPYC).", "Our DFT code, DD-RSH-CAM single point (8 atoms, 75 k-points): 39 s on 16 vCPUs (AMD EPYC).", "Our DFT code, DD-RSH-CAM's screened stand-in single point with band energies (8 atoms, 75 k-points, bands at 1 k-point): 50 s on 16 vCPUs (AMD EPYC).", "Our DFT code, r²SCAN single point (8 atoms, 75 k-points): 7 s on 4 vCPUs (AMD EPYC).", "Our DFT code, HSE06 single point with band energies (8 atoms, 75 k-points, bands at 1 k-point): 42 s on 16 vCPUs (AMD EPYC).", "Our DFT code, r²SCAN single point with band energies (8 atoms, 5×5×5 k-mesh, bands at 4 k-points): 7 s on 4 vCPUs (AMD EPYC).", "Our DFT code, r²SCAN DFPT Γ-point phonons, permittivity and Born charges with their ground state (8 atoms, 75 k-points, further k-points of its own for the field's response): 22 s on 16 vCPUs (AMD EPYC).", "pydefect, finite-size charge corrections, 52 runs: 2 to 5 s each on 4 vCPUs, summing to 2.4 min.", "Its runs, timed or not, include those on the perfect crystal, and the semilocal search for the defect's structures."]}}